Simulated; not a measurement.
{"formula": "La2IrCu3Ga4", "space_group": "P-4m2", "property": "electric field gradients and quadrupole couplings", "method": {"name": "r²SCAN", "program": "dft", "known_error": "In our tests on 74 crystals, 83 quadrupole couplings of various elements lay typically 10% from the measured ones, and within 25% four times in five, though small ones can be far off."}, "notes": ["Spin–orbit coupling is left out, which can move the gradients at and beside Ir. In our tests it moved some heavy elements' by next to nothing, and Bi's in Bi₂Se₃ by over half."], "caution": "Some of these results are doubtful; see the notes after them.", "structure": {"cell": {"a": 4.259, "c": 10.158}, "sites": [["La", "2g", 0, 0.5, 0.2497], ["Ir", "1a", 0, 0, 0], ["Cu", "1b", 0.5, 0.5, 0], ["Cu", "2g", 0, 0.5, 0.6287], ["Ga", "1c", 0.5, 0.5, 0.5], ["Ga", "1d", 0, 0, 0.5], ["Ga", "2g", 0, 0.5, 0.8732]], "relaxed_in": "r²SCAN", "starting_structure": "a calculated one from the Alexandria database"}, "values": {"sites": null}, "ground_state": {"method": "r²SCAN", "program": "dft", "energy_above_hull_meV_per_atom": 35, "magnetic_order": "none"}, "notes_on_the_results": {"notes": ["The gradients are for atoms at rest. Vzz is the tensor's principal value of largest size, in 10²¹ V/m², and η its asymmetry. C_Q is the size of eQVzz/h, for ¹⁹¹Ir, which has spin 3/2 and Q = +816 mb (Stone, IAEA, INDC(NDS)-0833, 2021). A site's number counts its element's sites in the structure's order. None is given as a value, since a gradient at Ir didn't settle.", "The gradient at Ir didn't settle, since its Vzz of about −0.60 changes by 0.23 on a coarser mesh of k-points.", "Vzz at other sites: La −1.05, Cu1 +2.38, Cu2 +0.39, Ga1 −5.50, Ga2 −5.50, Ga3 +3.81.", "At another element's site that isn't called unsure, a coarser mesh of k-points may change the gradient by up to a quarter, or by 0.04 × 10²¹ V/m² where it is small."]}, "run_times": {"this_property": ["r²SCAN single point with electric field gradients (10 atoms, 2,250 k-points, 800 eV cutoff): 1.9 min on 16 vCPUs (AMD EPYC).", "r²SCAN single point with electric field gradients (10 atoms, 968 k-points, 800 eV cutoff): 6.0 min on 4 vCPUs (Intel Xeon).", "Together these used 54 vCPU-minutes."]}}